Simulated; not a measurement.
{"step": "Ir(Me-amd)(CO)2* → Ir(CH3NC(CH3)NCH2)(CO)2* + H*", "covered_by": "CH3*, 10 in the cell, or 6.2 a nm²", "abbreviations": {"Me-amd": "N,N'-dimethylacetamidinate, C4H9N2"}, "face": "Ir(111)", "about": "Part of a network of reactions for the thermal atomic layer deposition of Ir on itself. The slab was cut from the crystal at rev-vdW-DF2's lattice (a = 3.859 Å), and is 11.1 Å thick, with its lowest 67% of atoms held. In rev-vdW-DF2's tests of this slab with Cl, CO and an adatom, a finer k-mesh than the energies' moved an energy of adsorption by up to 0.02 eV (1.0%), a wider cell (where the site was the same) by 0.05 eV (2.3%), and more held layers by 0.06 eV (2.9%), where the percentages are of those energies' mean size.", "method": "Plane-wave PAW DFT in our DFT code. rev-vdW-DF2 made the structures and vibrations, from starts that learned potentials proposed, and r²SCAN+rVV10, optB88-vdW and RPBE are single points on those structures. optB88-vdW is close kin to rev-vdW-DF2, so their agreement shows little. RPBE has no dispersion, so it binds large fragments too weakly, to the slab and to each other. A star marks what is adsorbed. Energies are electronic, with no zero-point energy unless they say so. PET-MAD ran with D3 dispersion. The slab is Ir150, with its lowest 100 atoms held, in a cell of 1.61 nm² by 30 Å, with a dipole correction. Its k-mesh is 2×2 shifted for structures and 3×3 shifted for energies, which are extrapolated from a Gaussian smearing of 0.2 eV. Each energy had a search for lower electronic states. rev-vdW-DF2's also tested for a magnet, and the other methods have spin only where it found one. In a bond or a structure the slab's atoms are marked (s) and the layer's (l), and z is from the slab's highest atom under the layer alone. Atoms count as bonded within 1.22 times the sum of their covalent radii plus 0.1 Å, and hollows of different stacking aren't told apart. Wavenumbers are with the slab held still, so by the reduced mass the stretch of a bond to one of its atoms is too low, by up to about half where that atom is much the lighter. The layer is held still too, so the stretch of a heavy atom's bond to one of its light atoms can be several times too low. The layer's copies are spectators, and whatever the equation names is added to them. Every structure has that same count, which stay whole on the slab but are arranged anew, and its energy is taken against the layer alone, as its own search arranged it, which needn't be the lowest way. What is added can squeeze the spectators into the rest of a small cell, which can cost more than on a wide face at this coverage. Only a metal atom that is added, bare or in a complex, may bond to spectators, and not if one of its ligands is their like. Any other bond to one counts as another species, and so as another step. Whether such a layer would form, or last at a process's temperature, isn't tested here. Each reactant and product is at its lowest found, in a cell of its own with the whole layer. But Ir(Me-amd)(CO)2* was sought by landing the free molecule, so a lower form may lie behind a barrier. A path may pass through such a form, and the values still count from the given one.", "the_layer_alone_in_rev-vdW-DF2": {"copies_by_their_bonds": {"C to 1 Ir": 10}}, "search": "The learned potential PET-MAD began 18 scans and 40 guesses with the bonds half made, tried tops in 80 further arrangements of the spectators, and refined the lowest. DFT tried 3 of its lowest paths, and a lower one may exist. Moves between sites, of the spectators too, are taken to be faster than the step.", "known_errors": ["Against 15 barriers of small molecules on Ru, Rh, Ir and NiAl, derived from measurements (three are those of functionals that match molecular beams, one of them RPBE), the mean absolute error was 0.41 eV (46% of the mean size) in rev-vdW-DF2, 0.50 (55%) in r²SCAN+rVV10, 0.35 (39%) in optB88-vdW and 0.16 (18%) in RPBE. On average rev-vdW-DF2 put the 7 from the gas 0.56 eV (77%) too low, the 5 splittings on the surface 0.29 eV (31%) too low and the 3 recombinations 0.28 eV (22%) too high. In rev-vdW-DF2, 29 differences between them of over 0.2 eV (0.87 on average) were 58% off, and 86% had the right sign. So rev-vdW-DF2 missed our pass mark (0.2 eV and 25%, with differences under 50% off and 85% right in sign). RPBE met it. Trends between faces are barely tested. No measured case had a halogen, a precursor or a large ligand, or was on Mo or a silicide.", "In all 26 whole reactions that were checked against tabulated enthalpies (of metal halides, carbonyls and RuO₄), all four methods put the way from the gaseous precursor to the film too far uphill, by a mean 1.6 to 1.9 eV a molecule (47% to 57% of the mean size). Their spread doesn't show this error, and how it's shared among the steps is unknown.", "That check is of clean faces. Among spectators only two values were checked, water's binding among O on Ru and CO's barrier to burning among O on Rh (with 0.44 of a layer, against the measured 0.5), and the mean absolute error was 0.18 eV (20% of the mean size) in rev-vdW-DF2, 0.33 (37%) in r²SCAN+rVV10, 0.18 (21%) in optB88-vdW and 0.27 (30%) in RPBE. These are too few for a pass.", "A lower arrangement may exist. A fragment that is no step's reactant has seldom had such a start.", "Of 161 random states and tops on covered faces, a search twice as long from another seed found one lower by over 0.1 eV for 29 (18%), by 1.12 eV at most, and only a higher one for 25. It found one for 1 of the 2 that had none.", "In 14 random cases with no spin in the narrower cells, VASP's r²SCAN+rVV10 gave the saddles' heights over their two ends within 0.008 eV of this program's on average (1.0% of their mean size), and 0.04 eV at worst."], "outcome": "The top is a saddle that was converged on DFT's forces, with a negative curvature along its mode. DFT relaxations from its two sides gave the structures before and after it. Those could stop at 0.05 eV/Å, so either may be a shelf and no true minimum.", "top_above_the_reactants_eV": {"covered": {"rev-vdW-DF2": 0.85, "r²SCAN+rVV10": 0.79, "optB88-vdW": 1.0, "RPBE": 1.26, "range": "0.47 eV, 48% of their mean size (0.21 eV without RPBE)"}, "clean": {"rev-vdW-DF2": 0.47, "r²SCAN+rVV10": 0.4, "optB88-vdW": 0.52, "RPBE": 1.27}}, "top_above_the_free_molecule_eV": {"covered": {"rev-vdW-DF2": -0.94, "r²SCAN+rVV10": -1.6, "optB88-vdW": -0.8, "RPBE": 2.43, "range": "4.03 eV, 279% of their mean size (0.80 eV without RPBE)", "signs": "differ, but only by RPBE's"}, "clean": {"rev-vdW-DF2": -2.92, "r²SCAN+rVV10": -3.56, "optB88-vdW": -2.84, "RPBE": -0.19}}, "rise_of_the_top_from_the_clean_face_eV": {"rev-vdW-DF2": 1.98, "r²SCAN+rVV10": 1.95, "optB88-vdW": 2.04, "RPBE": 2.62, "range": "0.67 eV, 31% of their mean size (0.09 eV without RPBE)", "signs": "agree"}, "entrance": {"about": "A rough estimate of what it costs to get through the layer. PET-MAD pressed the molecule through the layer onto the slab and lifted it off in several ways, and DFT relaxed only the highest point of the lowest one or two, with the height of its centre held and springs that keep its bonds from stretching far, which can raise it. A point whose layer then moved by over 0.8 Å is passed over, so the easiest way in may be lower. It lay 2.7 Å from the slab. That is no saddle, it includes any rearranging of the layer, and the factor has no entropy. The layer moved by up to 0.3 Å in that relaxation, so a point further in may lie higher.", "above_the_free_molecule_eV": {"rev-vdW-DF2": 0.4, "r²SCAN+rVV10": -0.15, "optB88-vdW": 0.42, "RPBE": 3.01, "range": "3.16 eV, 318% of their mean size (0.57 eV without RPBE)", "signs": "differ"}, "°C": [200, 300, 400], "log10_Boltzmann_factor": {"rev-vdW-DF2": [-4.3, -3.5, -3.0], "r²SCAN+rVV10": [0.0, 0.0, 0.0], "optB88-vdW": [-4.5, -3.7, -3.2], "RPBE": [-32.0, -26.4, -22.5], "range": [32.0, 26.4, 22.5], "range_without_RPBE": [4.5, 3.7, 3.2]}}, "rates": {"about": "By transition-state theory, at kT/h over the highest in free energy of the top and the two sides, with no tunnelling, diffusion or count of equivalent paths. Where two fragments meet, a constant is per site, and is to be multiplied by both coverages. The adsorbate's atoms vibrate harmonically on a rigid slab, with imaginary modes and those under 50 cm⁻¹ raised to that, which understates the entropy of what is loosely bound. They leave out the layer's own vibrations and the entropy of its arrangements. The products apart have no energy here, so no rise to them is counted.", "°C": [200, 300, 400], "forward": {"rev-vdW-DF2_zero_point_change_to_the_top_eV": -0.18, "rev-vdW-DF2_prefactor_over_the_top_at_300_°C_per_s": "4.9e+12", "log10_rate_constant_per_s": {"rev-vdW-DF2": [5.5, 6.8, 7.7], "r²SCAN+rVV10": [6.1, 7.3, 8.1], "optB88-vdW": [3.9, 5.5, 6.6], "RPBE": [1.1, 3.2, 4.6], "range": [5.0, 4.1, 3.5], "range_without_RPBE": [2.2, 1.8, 1.5]}}, "from_the_gas": {"about": "Of an ideal gas that is trapped at every collision, and then either leaves or takes this step, on 15 sites a nm². It assumes a free way to where the path begins, which may be a ready hole in the layer, so the real chance may be orders of magnitude lower, as by the entrance's factor.", "collisions_per_site_and_s_at_10_Pa": [4400.0, 4000.0, 3700.0], "log10_chance_per_collision_if_the_way_in_is_free": {"rev-vdW-DF2": [0.0, -0.1, -0.5], "r²SCAN+rVV10": [0.0, 0.0, 0.0], "optB88-vdW": [0.0, -0.5, -1.4], "RPBE": [-33.1, -28.7, -25.6], "range": [33.1, 28.7, 25.6], "range_without_RPBE": [0.0, 0.5, 1.4]}}}, "in_rev-vdW-DF2": {"apart": {"Ir(Me-amd)(CO)2*": "Ir to 3 Ir; C to 1 Ir"}, "along_the_path": {"before": {"eV_against_the_top_on_the_structures_mesh": -0.82, "parting_C13–H16_Å": 1.1, "bonded": "Ir to 3 Ir; C to 1 Ir (×2)"}, "top": {"eV_against_the_top_on_the_structures_mesh": 0.0, "parting_C13–H16_Å": 1.99, "bonded": "Ir to 3 Ir; H to 1 Ir; C to 1 Ir (×2)"}, "after": {"eV_against_the_top_on_the_structures_mesh": 0.0, "parting_C13–H16_Å": 2.11, "bonded": "Ir to 3 Ir; H to 1 Ir; C to 1 Ir (×2)"}}, "at_the_top": {"bonds_to_the_slab_Å": {"Ir1–Ir(s)": [2.62, 2.7, 2.79], "H16–Ir(s)": [1.64], "C17–Ir(s)": [1.96], "C19–Ir(s)": [1.96]}, "own_bonds_Å": {"Ir1–N6": 2.1, "C2–N6": 1.45, "N6–C7": 1.32, "C7–C8": 1.48, "Ir1–N12": 2.13, "C7–N12": 1.38, "N12–C13": 1.31, "Ir1–C17": 2.05, "C17–O18": 1.19, "Ir1–C19": 2.03, "C19–O20": 1.2}, "bader_charge_e": -0.07, "bader_charges_e": {"Ir1": 0.58, "C2": 0.34, "N6": -1.09, "C7": 0.97, "C8": 0.02, "N12": -1.17, "C13": 0.57, "C17": 0.81, "O18": -1.1, "C19": 0.76, "O20": -1.11}, "work_function_eV": {"the_layer_alone": 4.96, "with_it": 4.0}, "wavenumbers_cm-1": "55i 61 68 74 91 93 100 109 116 119 136 196 212 222 254 257 301 302 349 387 407 431 443 462 486 506 537 560 566 613 692 781 880 917 1001 1072 1096 1127 1148 1278 1354 1374 1399 1416 1420 1433 1451 1489 1569 1732 1752 1788 2922 2936 2985 2987 2998 3045 3056 3119", "to_the_nearest_spectators_Å": ["H16–H(l) 2.04", "H15–H(l) 2.17", "H4–H(l) 2.32"], "structure_Å": "Ir1 0.00 0.00 2.15; C2 2.06 -0.31 4.70; H3 2.35 0.72 4.49; H4 2.88 -0.98 4.36; H5 1.92 -0.44 5.78; N6 0.84 -0.61 3.97; C7 0.01 -1.59 4.25; C8 0.06 -2.60 5.33; H9 0.90 -2.41 6.01; H10 0.19 -3.61 4.91; H11 -0.87 -2.60 5.91; N12 -0.98 -1.52 3.28; C13 -1.97 -2.36 3.10; H14 -2.11 -3.22 3.76; H15 -2.76 -2.07 2.41; H16 -1.50 -3.49 1.54; C17 -1.81 0.94 2.04; O18 -2.59 1.04 2.94; C19 1.24 1.61 2.00; O20 1.64 2.34 2.85; Ir(s) -0.13 -1.25 -0.15; Ir(s) -1.55 1.11 0.11; Ir(s) 1.29 1.17 0.09; Ir(s) -1.49 -3.59 -0.10; H(l) 0.34 -3.45 2.43; H(l) -4.57 -0.88 2.48; H(l) 3.79 -1.25 2.25"}}, "notes": ["In RPBE the reactant lies above the free molecule at this structure, so barriers and rates from that state mean little there."], "run_times": ["a search for a fragment's layers with the learned potential PET-MAD (250 atoms): 11,348 s on 16 vCPUs (AMD EPYC).", "anneals by molecular dynamics, and relaxations with a learned potential, and not DFT (190 atoms): 142 s on one shared H100.", "relaxations with a learned potential, and not DFT (190 atoms): 3 s on one shared H100.", "rev-vdW-DF2 relaxation of a slab in our DFT code, 4 runs (190 atoms): 348 to 913 s each on 16 vCPUs (AMD EPYC, Intel Xeon).", "a run of our DFT code that needed more memory, 2 runs (190 atoms): 370 to 576 s each on 16 vCPUs (AMD EPYC).", "rev-vdW-DF2 single point on a slab in our DFT code, with a search for lower electronic states, 3 runs (190 to 210 atoms): 753 to 1,709 s each on 32 vCPUs (AMD EPYC, Intel Xeon).", "a search for a fragment's poses with the learned potential PET-MAD (170 atoms): 3,272 s on 16 vCPUs (AMD EPYC).", "a search for a step's saddles with the learned potential PET-MAD, 2 runs (170 to 210 atoms): 2,171 to 3,633 s each on 16 vCPUs (AMD EPYC, Intel Xeon).", "a search for a fragment's poses among spectators with the learned potential PET-MAD (210 atoms): 3,061 s on 16 vCPUs (AMD EPYC).", "rev-vdW-DF2 search for a saddle and its ends in our DFT code, with the learned potential PET-MAD choosing the steps (210 atoms): 4,068 s on 16 vCPUs (AMD EPYC).", "r²SCAN+rVV10 single point on a slab in our DFT code, with a search for lower electronic states (190 atoms): 597 s on 16 vCPUs (AMD EPYC).", "optB88-vdW single point on a slab in our DFT code, with a search for lower electronic states (190 atoms): 308 s on 16 vCPUs (Intel Xeon).", "RPBE single point on a slab in our DFT code, with a search for lower electronic states (190 atoms): 218 s on 16 vCPUs (AMD EPYC).", "rev-vdW-DF2 single point on a slab in our DFT code, with a search for lower electronic states (190 atoms): 106 s on 16 vCPUs (Intel Xeon).", "r²SCAN+rVV10 single point on a slab in our DFT code, with a search for lower electronic states (210 atoms): 488 s on 32 vCPUs (AMD EPYC).", "optB88-vdW single point on a slab in our DFT code, with a search for lower electronic states (210 atoms): 155 s on 32 vCPUs (AMD EPYC).", "RPBE single point on a slab in our DFT code, with a search for lower electronic states (210 atoms): 127 s on 32 vCPUs (AMD EPYC).", "rev-vdW-DF2 force constants of an adsorbate by finite differences in our DFT code, 4 runs (210 atoms): 1,788 to 2,765 s each on 16 vCPUs (AMD EPYC, Intel Xeon)."]}